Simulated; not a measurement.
{"material": "amorphous In₉₂W₈ oxide", "family": "amorphous oxide semiconductors", "design": {"base": "In", "second": "W", "second_percent": 8, "third": null, "third_percent": 0, "fourth": null, "fourth_percent": 0}, "nominal_atomic_percent": {"In": 35.11, "O": 61.83, "W": 3.05}, "method": "One cell of this glass, which learned potentials quenched from the melt and DFT then relaxed. One cell's values scatter about the glass's. Springs kept the hot anions from pairing. So fast a quench leaves more disorder than a real glass has, and the composition may really crystallise or unmix. VASP then calculated the cells in r²SCAN+rVV10 at one k-point, without spin. A cell counts as relaxed if no force is over 0.15 eV/Å. A learned potential proposes how the ions follow a strain or a field, and directions in which it slides are pinned. That can leave one cell's modulus a fifth too high. The moduli are Voigt's averages, an upper bound. Neighbours are counted within 1.32 times the cation's usual distance to its three nearest anions, and their means are over the cations. The mean bond length averages each kind of bond's median. The formation energy is from the elements' crystals and molecules, whose runs had their own cutoff and k-meshes, with no correction. The electrons' responses are plain r²SCAN's. The spectrum is of independent electrons on a finer mesh, with the empty bands raised by HSE06's shift. Tauc's line is fitted where α is 30,000 to 200,000 per cm, and no gap is given where it ends well below the cells' lowest transitions. The index is at 633 nm, from ε∞ in a finite field, with that spectrum's dispersion.", "check_against_measurements": {"summary": "Against measurements on dense films and bulk glasses of oxides and oxynitrides, this method's mean error, and its root-mean-square error in a change, were: density 1% low and 5% (45 cases); Young's modulus 18% low and 21% (29 cases); index 1% high and 3% (34 cases); dielectric constant κ 3% low and 37% (76 cases); Tauc gap 13% low and 23% (31 cases, and 1 with no value). Over amorphous materials of all sorts, they were 1% high and 2% for 50 bond lengths, and 1% high and 13% for 53 coordination numbers. No formation energy or thermal conductivity was compared.", "properties": {"density": {"bar": "met", "least_change_taken_as_resolved": "12%"}, "Young's modulus": {"bar": "missed, with an error in a change of 21% (23% among films), against a bar of 11% and 64% for predicting no change", "least_change_taken_as_resolved": "26%"}, "refractive index": {"bar": "missed, with an error in a change of 4.1% among films, against a bar of 3.5% and 19% for predicting no change", "least_change_taken_as_resolved": "7%"}, "dielectric constant κ": {"bar": "missed, with an error in a change of 37% (45% among films), against a bar of 15% and 90% for predicting no change", "least_change_taken_as_resolved": "57%"}, "mean bond length": {"bar": "missed, with an error in a change of 2.7% among films, against a bar of 2% and 22% for predicting no change", "least_change_taken_as_resolved": "4%"}, "mean coordination number": {"bar": "missed, with an error in a change of 13% (15% among films), against a bar of 10% and 69% for predicting no change", "least_change_taken_as_resolved": "17%"}}}, "atoms_in_the_cell": {"In": 34, "O": 60, "W": 3}, "density_g_per_cm3": 6.945, "youngs_modulus_gpa": 109.247, "mean_coordination": 5.73, "mean_bond_length_angstrom": 2.151, "formation_energy_ev_per_atom": -1.852, "bulk_modulus_gpa": 105.6, "shear_modulus_gpa": 41.145, "failures": [], "structure_from_the_learned_potential": {"cubic_cell_side_angstrom": 10.924, "positions_angstrom": {"In": [[10.394, 7.889, 5.347], [1.879, 2.302, 6.327], [10.041, 0.463, 10.797], [2.769, 8.258, 7.442], [6.734, 5.217, 3.127], [7.29, 0.99, 8.775], [1.036, 3.245, 10.572], [9.866, 6.29, 2.191], [10.635, 10.914, 7.636], [7.499, 2.377, 4.591], [3.095, 5.914, 10.493], [2.317, 6.825, 4.569], [4.577, 4.733, 5.523], [2.114, 10.536, 4.66], [4.722, 0.477, 6.738], [5.409, 8.068, 5.351], [1.252, 5.311, 7.773], [9.487, 5.736, 10.019], [8.854, 3.38, 1.09], [7.106, 0.611, 1.182], [4.227, 3.236, 0.975], [1.789, 4.081, 2.912], [3.998, 3.093, 8.685], [9.553, 3.276, 7.682], [0.356, 8.468, 9.804], [7.785, 8.692, 2.489], [10.121, 4.49, 4.755], [6.249, 5.924, 0.11], [2.279, 0.283, 9.755], [0.427, 9.083, 2.08], [4.637, 1.6, 3.569], [7.864, 10.427, 5.622], [10.223, 1.315, 3.13], [8.201, 8.651, 8.344]], "O": [[3.349, 1.272, 5.172], [9.734, 8.164, 3.318], [4.771, 4.579, 10.091], [5.399, 4.844, 1.683], [6.78, 7.849, 9.937], [6.107, 0.798, 5.058], [0.76, 10.841, 3.055], [1.978, 7.075, 9.15], [10.415, 4.815, 0.779], [8.391, 5.124, 8.101], [8.362, 3.82, 5.856], [7.006, 8.988, 4.412], [2.312, 4.348, 9.213], [0.777, 0.598, 5.994], [0.431, 1.398, 9.288], [3.786, 9.827, 0.141], [5.641, 1.919, 8.017], [9.103, 6.231, 5.601], [6.339, 6.086, 4.934], [3.859, 9.564, 6.012], [8.944, 1.374, 7.579], [3.218, 5.123, 4.017], [9.806, 7.331, 8.816], [3.093, 2.535, 2.586], [1.124, 6.932, 6.459], [10.653, 2.114, 1.063], [3.031, 2.111, 10.501], [5.875, 9.27, 1.458], [9.487, 9.319, 6.554], [2.382, 8.152, 1.77], [2.299, 4.568, 0.944], [0.343, 2.954, 3.908], [9.022, 0.97, 4.813], [1.442, 9.669, 8.349], [5.426, 1.575, 1.641], [8.752, 4.6, 3.062], [8.173, 2.019, 2.528], [3.041, 1.201, 7.916], [0.319, 3.835, 6.509], [5.76, 3.458, 4.196], [4.498, 8.902, 8.675], [1.325, 8.607, 4.416], [3.168, 3.881, 6.798], [6.896, 10.216, 7.478], [10.556, 7.657, 0.713], [4.484, 7.781, 3.373], [6.323, 10.56, 10.171], [3.676, 10.342, 3.002], [7.041, 7.366, 7.076], [3.877, 6.867, 6.172], [7.617, 6.752, 1.81], [4.565, 7.378, 0.274], [7.856, 4.69, 10.722], [6.03, 4.705, 7.056], [8.209, 1.653, 10.574], [9.512, 10.022, 9.274], [8.763, 10.321, 1.541], [0.513, 5.805, 3.642], [0.843, 10.132, 0.161], [10.673, 4.269, 9.101]], "W": [[7.505, 5.658, 6.634], [5.32, 9.038, 10.232], [4.006, 8.89, 2.03]]}}, "structure_relaxed_by_dft": {"cubic_cell_side_angstrom": 10.899, "positions_angstrom": {"In": [[10.371, 7.868, 5.332], [1.863, 2.29, 6.307], [10.02, 0.465, 10.774], [2.757, 8.243, 7.42], [6.712, 5.196, 3.122], [7.27, 0.984, 8.747], [1.044, 3.249, 10.556], [9.836, 6.263, 2.203], [10.603, 10.889, 7.608], [7.478, 2.368, 4.579], [3.092, 5.92, 10.473], [2.326, 6.811, 4.549], [4.556, 4.716, 5.508], [2.117, 10.499, 4.647], [4.711, 0.463, 6.722], [5.407, 8.039, 5.368], [1.262, 5.301, 7.747], [9.499, 5.765, 10.037], [8.845, 3.368, 1.096], [7.09, 0.619, 1.173], [4.209, 3.239, 0.973], [1.764, 4.069, 2.898], [4.007, 3.11, 8.648], [9.522, 3.272, 7.708], [0.363, 8.453, 9.766], [7.77, 8.676, 2.481], [10.096, 4.472, 4.774], [6.251, 5.916, 0.095], [2.285, 0.293, 9.729], [0.432, 9.051, 2.062], [4.616, 1.594, 3.555], [7.84, 10.403, 5.607], [10.216, 1.306, 3.133], [8.183, 8.617, 8.314]], "O": [[3.338, 1.27, 5.165], [9.713, 8.146, 3.3], [4.78, 4.614, 10.032], [5.395, 4.834, 1.662], [6.773, 7.84, 9.925], [6.09, 0.783, 5.033], [0.77, 10.808, 3.04], [1.98, 7.072, 9.127], [10.424, 4.786, 0.808], [8.348, 5.133, 8.128], [8.324, 3.806, 5.871], [6.994, 8.95, 4.404], [2.313, 4.346, 9.194], [0.772, 0.58, 5.967], [0.425, 1.41, 9.26], [3.773, 9.812, 0.122], [5.635, 1.928, 7.977], [9.086, 6.213, 5.62], [6.327, 6.058, 4.931], [3.839, 9.534, 5.981], [8.916, 1.371, 7.551], [3.205, 5.1, 3.997], [9.806, 7.316, 8.763], [3.066, 2.519, 2.575], [1.127, 6.924, 6.441], [10.647, 2.1, 1.076], [3.037, 2.118, 10.472], [5.863, 9.255, 1.471], [9.461, 9.299, 6.535], [2.376, 8.115, 1.723], [2.31, 4.576, 0.947], [0.353, 2.937, 3.939], [9.009, 0.962, 4.803], [1.439, 9.658, 8.318], [5.413, 1.588, 1.627], [8.732, 4.573, 3.078], [8.151, 2.002, 2.524], [3.041, 1.201, 7.902], [0.304, 3.816, 6.523], [5.732, 3.443, 4.187], [4.498, 8.895, 8.625], [1.32, 8.577, 4.378], [3.135, 3.882, 6.774], [6.86, 10.187, 7.456], [10.526, 7.598, 0.68], [4.451, 7.748, 3.388], [6.299, 10.561, 10.152], [3.662, 10.318, 2.973], [6.996, 7.349, 7.065], [3.87, 6.838, 6.172], [7.602, 6.731, 1.808], [4.562, 7.386, 0.286], [7.867, 4.689, 10.714], [5.989, 4.686, 7.06], [8.194, 1.67, 10.541], [9.47, 10.006, 9.253], [8.756, 10.296, 1.521], [0.502, 5.791, 3.652], [0.841, 10.104, 0.158], [10.647, 4.288, 9.1]], "W": [[7.478, 5.63, 6.639], [5.302, 9.03, 10.197], [4.004, 8.848, 2.022]]}}, "run_times": ["melt and quench on the learned potential PET-MAD-S 1.6, 4 runs (97 to 102 atoms): 2,312 to 2,880 s each on 16 vCPUs (AMD EPYC, Intel Xeon).", "r²SCAN+rVV10 relaxation in VASP, 6 runs (97 to 102 atoms): 649 to 1,481 s each on 16 vCPUs (AMD EPYC, Intel Xeon).", "r²SCAN response to a field in VASP, 4 runs (97 to 102 atoms): 1,544 to 2,428 s each on 16 vCPUs (AMD EPYC, Intel Xeon).", "r²SCAN+rVV10 force constants in VASP, 4 runs (97 to 102 atoms): 839 to 1,128 s each on 16 vCPUs (AMD EPYC, Intel Xeon).", "r²SCAN+rVV10 elastic constants in VASP, 6 runs (97 to 102 atoms): 1,064 to 2,270 s each on 16 vCPUs (AMD EPYC, Intel Xeon).", "HSE06 levels in VASP, 4 runs (97 to 102 atoms): 226 to 378 s each on 16 vCPUs (AMD EPYC, Intel Xeon).", "r²SCAN optical spectrum in VASP, 4 runs (97 to 102 atoms): 1,220 to 2,444 s each on 16 vCPUs (AMD EPYC, Intel Xeon).", "melt and quench on the learned potential PET-MAD-S 1.6, 2 runs (97 atoms): 5,518 to 7,030 s each on 4 vCPUs (AMD EPYC, Intel Xeon)."]}